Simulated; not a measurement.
{"material": "amorphous SiO₂/largely crystalline HfO₂ with an oxide layer of 50% Al and 50% In", "family": "dipole layers between amorphous silica and largely crystalline hafnia", "design": {"dopant": "Al", "codopant": "In", "share": 50}, "added_cations_1e14_per_cm2": {"Al": 3.63, "In": 3.63}, "method": "Learned potentials made this structure. NEP89 quenched the two films, and PET-MAD relaxed them, and then, with every mass set to 25 u, melted the middle of the stack at 5000 K, held it at 3200 K for 4.5 ps, cooled it to 1400 K in 9 ps and then to 100 K, and relaxed it. r²SCAN at 500 eV (PAW, Γ point, dipole correction) then relaxed it for up to 12 steps, towards 0.12 eV/Å. Atoms tagged 0 stayed where the potentials put them, and those tagged 2 moved as one body. The undoped stacks' and crystalline oxides' values were calculated beforehand in the DFT code, with the same PAW files. A threshold shift is the vacuum step of a blank, which is the same stack with a layer of HfO₂, less this stack's.", "check_against_measurements": "This method missed its check: for six elements, differences between mean shifts were 0.32 V off, where 0.25 was allowed and predicting no change gives 0.44. That supports a large change's direction, and not its size. The other quantities are unchecked. Measured with Al alone, in other stacks: +40 mV for each 10¹⁴/cm² (Suarez-Segovia et al., IEEE Electron Device Letters), and +0.12 V for 0.56 nm of its oxide (Zheng et al., IEEE Transactions on Electron Devices, 2022). No measured shift was compared for In.", "limits": "There is no silicon channel, gate metal or fixed charge, and the layer was put at the interface by hand. The potentials have no explicit long-range electrostatics. PET-MAD's energies favour large dipoles more than r²SCAN's do, so it probably exaggerates differences between layers. The slab's free faces can set its gap. The melt's height is fixed by an assumed volume for each oxide, which the added thickness mostly repeats.", "note": "This is one small glass. Its step scatters from glass to glass by 0.6 to 1.2 V, depending on the layer, so only the mean of many is a prediction. A state's shares are as the DFT code divides it among the atoms, and another division would give other shares.", "zero_of_the_shifts": "The blank only adds HfO₂ to HfO₂, which should shift nothing, yet its vacuum step lies 0.26 ± 0.05 V from that of the stack with no layer, for an unknown cause. So the zero of these shifts is unsure by about that much, and those from the blank were mostly more negative than the measured ones.", "threshold_shift_of_all_cells_V": {"mean": 0.037, "standard_error": 0.075, "cells": 128, "mean_from_the_stack_with_no_layer": 0.302}, "r2SCAN": {"vacuum_step_hafnia_less_silica_eV": -0.631, "slab_gap_eV": 2.904, "highest_filled_state_shares": {"Si": 0.01, "O": 0.95, "Hf": 0.04, "Al": 0.0, "In": 0.0}, "lowest_empty_state_shares": {"Si": 0.08, "O": 0.55, "Hf": 0.01, "Al": 0.01, "In": 0.36}, "threshold_shift_V": -0.765, "largest_force_left_eV_per_angstrom": 0.102, "dopants": {"Al": {"effective_coordination_number": 4.37, "oxygen_bond_angstrom": 1.805, "share_of_its_oxygens_on_Si": 0.35, "share_of_its_oxygens_on_Hf": 0.65}, "In": {"effective_coordination_number": 3.78, "oxygen_bond_angstrom": 2.068, "share_of_its_oxygens_on_Si": 0.53, "share_of_its_oxygens_on_Hf": 0.4}}, "Si_O_Si_bridges": 41, "oxygens_on_one_Si": 14, "O_O_bonds": 0}, "structure_from_the_learned_potentials": {"cell_angstrom": [10.5, 10.5, 29.0], "elements": "Si O O Si O O O O O O O O O O Si O O O O Si O Si O Si O O O Si O O Si O Si Si O O O O O Si O O Si Si Si Si Si O O O O O O Si Si O O O Si Si Si Si O O O O O O Si Si O O O O Hf O O Hf Hf O O Hf O O O O O Hf Hf O O Hf Hf O O Hf O O O O O Hf O O O Hf Hf Hf O O Hf O O O Hf O O O O O O O O Hf O Hf Hf Hf Hf O O O O O O O O Hf Hf Hf Hf O O O O Al O In O In Al O O Al O O O O O O In Al O In", "tags": "10011111001101001000000010101101100110010001010000011001001111001111100122122122222111111222112121112121222112121222112211221121211122121222111111111111111111111111", "positions_angstrom": [[4.865, 4.945, 9.93], [6.033, 1.217, 6.468], [3.886, 8.082, 8.783], [3.49, 6.54, 15.009], [4.913, 6.576, 15.827], [3.879, 8.378, 17.898], [10.387, 0.571, 9.627], [6.102, 4.074, 10.515], [4.447, 2.524, 8.194], [1.002, 2.716, 5.431], [0.056, 6.198, 16.008], [7.44, 1.985, 11.186], [8.086, 0.843, 8.153], [1.596, 8.175, 9.986], [3.244, 1.565, 8.724], [6.092, 9.52, 8.0], [1.732, 3.052, 12.163], [9.304, 9.105, 8.202], [6.905, 5.936, 6.196], [1.547, 9.244, 6.034], [5.449, 5.414, 8.446], [9.769, 4.477, 8.663], [0.288, 3.91, 7.563], [2.596, 6.413, 6.158], [0.414, 9.215, 15.243], [10.462, 9.365, 5.755], [8.189, 10.072, 10.555], [6.982, 0.121, 7.17], [4.057, 6.311, 13.457], [3.352, 4.31, 10.162], [2.14, 1.703, 6.046], [8.363, 4.362, 11.911], [4.514, 7.13, 12.178], [4.805, 9.402, 8.971], [7.857, 9.764, 6.101], [8.628, 3.6, 9.443], [3.952, 8.688, 12.182], [8.753, 5.523, 7.973], [1.642, 5.239, 5.559], [1.854, 1.741, 13.207], [5.622, 3.816, 6.295], [9.032, 7.354, 6.139], [8.516, 5.862, 6.409], [7.813, 0.554, 11.823], [4.952, 2.414, 6.643], [0.866, 4.903, 15.272], [9.152, 8.893, 6.567], [4.192, 6.049, 6.138], [2.104, 0.169, 5.493], [2.278, 7.878, 5.452], [9.487, 4.816, 5.548], [2.501, 1.947, 10.093], [2.548, 10.336, 16.299], [5.515, 5.344, 6.81], [2.284, 7.912, 8.535], [5.478, 9.53, 10.408], [2.138, 6.531, 7.712], [2.01, 1.713, 7.682], [9.005, 10.413, 9.16], [1.752, 8.94, 16.097], [1.94, 3.493, 10.574], [7.65, 3.538, 10.761], [3.814, 0.082, 8.561], [1.738, 9.137, 7.638], [0.617, 4.246, 9.93], [1.923, 0.36, 12.379], [4.677, 6.31, 10.837], [3.132, 1.929, 14.252], [5.51, 9.265, 11.979], [0.465, 4.179, 5.973], [3.65, 2.209, 5.696], [6.064, 7.748, 12.532], [7.252, 10.189, 23.503], [2.004, 3.178, 23.52], [7.463, 8.717, 19.409], [2.004, 10.182, 23.508], [4.448, 6.675, 23.569], [2.366, 8.524, 19.419], [5.876, 3.178, 22.029], [9.692, 3.182, 23.566], [7.252, 3.185, 23.496], [0.631, 10.183, 22.036], [9.693, 6.685, 23.56], [1.023, 3.502, 16.078], [6.309, 4.929, 17.864], [8.821, 7.754, 18.36], [3.651, 1.89, 16.881], [4.892, 3.226, 17.968], [7.489, 4.726, 19.405], [2.004, 6.685, 23.519], [4.448, 3.173, 23.564], [0.634, 3.184, 22.045], [2.437, 4.838, 19.471], [8.527, 2.868, 19.063], [10.017, 4.933, 21.751], [4.485, 10.326, 17.505], [2.04, 8.43, 21.557], [0.987, 10.103, 19.955], [8.542, 10.36, 19.284], [6.041, 10.164, 20.017], [7.288, 8.432, 21.552], [10.418, 6.707, 18.098], [10.015, 8.434, 21.745], [1.084, 4.947, 18.082], [2.043, 4.935, 21.564], [8.546, 8.433, 23.134], [3.296, 1.425, 23.142], [7.268, 1.305, 19.459], [3.795, 4.993, 17.892], [7.29, 4.94, 21.547], [1.899, 1.372, 19.43], [4.447, 10.175, 23.567], [7.613, 4.937, 14.568], [9.693, 10.183, 23.56], [8.543, 1.433, 23.131], [7.287, 1.434, 21.545], [8.442, 0.08, 16.03], [9.145, 5.137, 18.392], [10.016, 1.436, 21.747], [4.76, 1.426, 21.745], [3.338, 10.459, 19.174], [6.324, 6.72, 19.752], [4.766, 4.929, 21.754], [3.296, 8.425, 23.142], [6.065, 3.224, 19.86], [4.923, 6.635, 18.171], [8.544, 4.933, 23.134], [9.11, 1.36, 14.81], [5.878, 10.179, 22.034], [3.324, 2.978, 19.374], [0.741, 1.57, 14.453], [6.322, 8.99, 17.703], [2.04, 1.438, 21.557], [4.764, 8.427, 21.751], [0.002, 4.704, 13.925], [7.253, 6.684, 23.513], [1.311, 8.276, 17.575], [0.634, 6.684, 22.042], [5.882, 6.679, 22.039], [3.299, 4.926, 23.147], [10.236, 3.354, 17.912], [5.899, 1.339, 17.962], [5.495, 10.289, 15.61], [0.937, 1.63, 17.643], [8.953, 0.555, 12.944], [7.325, 3.52, 15.541], [7.244, 2.134, 14.398], [1.288, 10.088, 10.669], [2.704, 7.917, 15.244], [5.116, 1.701, 14.919], [8.936, 5.15, 13.311], [0.764, 3.149, 19.881], [8.718, 6.886, 13.283], [1.981, 1.76, 16.06], [3.475, 6.683, 19.677], [7.636, 8.12, 15.453], [8.881, 2.986, 16.245], [2.432, 5.348, 15.115], [0.89, 6.876, 19.872], [6.406, 10.447, 12.568], [6.625, 6.718, 14.445], [7.046, 9.579, 16.191], [5.634, 3.389, 15.997], [9.604, 7.793, 14.836]]}, "structure_after_r2SCAN": {"cell_angstrom": [10.5, 10.5, 29.0], "elements": "Si O O Si O O O O O O O O O O Si O O O O Si O Si O Si O O O Si O O Si O Si Si O O O O O Si O O Si Si Si Si Si O O O O O O Si Si O O O Si Si Si Si O O O O O O Si Si O O O O Hf O O Hf Hf O O Hf O O O O O Hf Hf O O Hf Hf O O Hf O O O O O Hf O O O Hf Hf Hf O O Hf O O O Hf O O O O O O O O Hf O Hf Hf Hf Hf O O O O O O O O Hf Hf Hf Hf O O O O Al O In O In Al O O Al O O O O O O In Al O In", "tags": "10011111001101001000000010101101100110010001010000011001001111001111100122122122222111111222112121112121222112121222112211221121211122121222111111111111111111111111", "positions_angstrom": [[4.859, 4.964, 9.912], [6.033, 1.217, 6.468], [3.886, 8.082, 8.783], [3.481, 6.837, 14.861], [4.906, 6.919, 15.666], [3.82, 8.737, 17.652], [10.41, 0.567, 9.612], [6.069, 4.06, 10.5], [4.447, 2.524, 8.194], [1.002, 2.716, 5.431], [0.003, 6.523, 15.739], [7.478, 2.033, 11.176], [8.086, 0.843, 8.153], [1.592, 8.164, 9.985], [3.244, 1.565, 8.724], [6.092, 9.52, 8.0], [1.666, 3.184, 12.057], [9.304, 9.105, 8.202], [6.905, 5.936, 6.196], [1.547, 9.244, 6.034], [5.449, 5.414, 8.446], [9.769, 4.477, 8.663], [0.288, 3.91, 7.563], [2.596, 6.413, 6.158], [0.421, 9.528, 14.936], [10.462, 9.365, 5.755], [8.203, 10.098, 10.546], [6.982, 0.121, 7.17], [4.05, 6.425, 13.35], [3.322, 4.393, 10.095], [2.14, 1.703, 6.046], [8.355, 4.499, 11.788], [4.524, 7.222, 12.073], [4.805, 9.402, 8.971], [7.857, 9.764, 6.101], [8.615, 3.572, 9.391], [3.962, 8.781, 12.088], [8.753, 5.523, 7.973], [1.642, 5.239, 5.559], [1.843, 1.898, 13.091], [5.622, 3.816, 6.295], [9.032, 7.354, 6.139], [8.516, 5.862, 6.409], [7.839, 0.599, 11.801], [4.952, 2.414, 6.643], [0.853, 5.227, 15.061], [9.152, 8.893, 6.567], [4.192, 6.049, 6.138], [2.104, 0.169, 5.493], [2.278, 7.878, 5.452], [9.487, 4.816, 5.548], [2.497, 2.03, 10.058], [2.536, 10.658, 16.075], [5.515, 5.344, 6.81], [2.284, 7.912, 8.535], [5.506, 9.638, 10.372], [2.138, 6.531, 7.712], [2.01, 1.713, 7.682], [9.018, 10.422, 9.152], [1.746, 9.267, 15.826], [1.919, 3.576, 10.488], [7.644, 3.577, 10.716], [3.814, 0.082, 8.561], [1.738, 9.137, 7.638], [0.582, 4.348, 9.881], [1.928, 0.484, 12.316], [4.707, 6.352, 10.775], [3.132, 2.172, 14.077], [5.533, 9.351, 11.932], [0.465, 4.179, 5.973], [3.65, 2.209, 5.696], [6.074, 7.832, 12.42], [7.23, 10.57, 23.235], [1.982, 3.559, 23.252], [7.465, 9.077, 19.175], [1.982, 10.564, 23.24], [4.426, 7.056, 23.301], [2.311, 8.888, 19.16], [5.854, 3.559, 21.761], [9.67, 3.563, 23.298], [7.23, 3.566, 23.228], [0.609, 10.564, 21.768], [9.671, 7.066, 23.292], [0.969, 3.818, 15.857], [6.316, 5.301, 17.595], [8.783, 8.08, 18.114], [3.654, 2.216, 16.666], [4.894, 3.602, 17.721], [7.482, 5.106, 19.139], [1.982, 7.066, 23.251], [4.426, 3.554, 23.296], [0.612, 3.565, 21.777], [2.435, 5.215, 19.212], [8.526, 3.246, 18.854], [9.995, 5.314, 21.483], [4.491, 10.659, 17.321], [2.018, 8.812, 21.288], [0.965, 10.477, 19.686], [8.525, 10.717, 19.026], [6.015, 10.535, 19.72], [7.266, 8.813, 21.283], [10.392, 7.059, 17.819], [9.993, 8.815, 21.477], [1.087, 5.319, 17.822], [2.021, 5.316, 21.295], [8.524, 8.814, 22.865], [3.274, 1.806, 22.874], [7.274, 1.677, 19.196], [3.808, 5.364, 17.664], [7.268, 5.322, 21.279], [1.909, 1.738, 19.187], [4.425, 10.556, 23.299], [7.718, 5.155, 14.394], [9.671, 10.564, 23.291], [8.521, 1.814, 22.862], [7.265, 1.815, 21.277], [8.43, 0.255, 15.924], [9.137, 5.478, 18.105], [9.994, 1.817, 21.478], [4.738, 1.807, 21.477], [3.322, 10.814, 18.954], [6.317, 7.078, 19.517], [4.744, 5.31, 21.486], [3.274, 8.806, 22.874], [6.052, 3.602, 19.582], [4.92, 7.032, 17.96], [8.522, 5.314, 22.866], [9.132, 1.52, 14.723], [5.856, 10.56, 21.766], [3.323, 3.349, 19.115], [0.738, 1.797, 14.329], [6.28, 9.208, 17.477], [2.018, 1.819, 21.289], [4.742, 8.808, 21.483], [0.095, 5.026, 13.657], [7.231, 7.065, 23.245], [1.275, 8.612, 17.288], [0.612, 7.065, 21.774], [5.86, 7.06, 21.771], [3.277, 5.307, 22.879], [10.239, 3.701, 17.703], [5.924, 1.702, 17.683], [5.474, 10.556, 15.416], [0.935, 1.958, 17.417], [8.987, 0.574, 12.912], [7.364, 3.724, 15.323], [7.285, 2.318, 14.22], [1.267, 10.058, 10.698], [2.714, 8.242, 14.981], [5.115, 1.971, 14.74], [8.995, 5.4, 13.096], [0.758, 3.517, 19.618], [8.748, 7.122, 13.011], [1.975, 2.052, 15.858], [3.458, 7.061, 19.441], [7.611, 8.389, 15.159], [8.875, 3.178, 16.074], [2.422, 5.667, 15.041], [0.853, 7.257, 19.598], [6.425, 10.52, 12.541], [6.629, 6.855, 14.353], [7.001, 9.795, 15.971], [5.655, 3.708, 15.729], [9.584, 8.127, 14.52]]}, "run_times": ["melt and quench of 2 cells with the learned potential PET-MAD, 64 runs (164 atoms): 1,983 to 5,738 s each on 4 vCPUs (AMD EPYC, Intel Xeon).", "r²SCAN relaxation, 128 runs (164 atoms): 97 to 1,461 s each on 16 vCPUs (AMD EPYC, Intel Xeon).", "HSE06 single point, 4 runs (164 atoms): 412 to 609 s each on 16 vCPUs (AMD EPYC)."]}